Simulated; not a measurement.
{"formula": "LaSF", "space_group": "P4/nmm", "property": "Bader charges", "method": {"name": "r²SCAN, with Bader's analysis of the density", "program": "our DFT code", "known_error": "In our tests on over 100 crystals, our DFT code's and VASP's mean charges of an element differed by 0.01 e in the median, and by about 0.3 e at most, in perchlorates, where our DFT code's match a calculation with all the electrons."}, "notes": ["A Bader charge is not an oxidation state: in a salt it's usually smaller, and in an alloy it also counts how the atoms share the space.", "Our own script averages the atoms' charges, and gives any maximum of the density on a bond between two like atoms of a non-metal or metalloid to those atoms.", "The remaining notes are on the crystal's structure and ground state.", "The gap in r²SCAN is typically 20 to 30% too narrow, by our tests."], "caution": "The crystal's structure or ground state is in some doubt; see the notes after the results.", "values": {"mean_charges_e": {"La": 2.1, "S": -1.27, "F": -0.83}, "mean_basin_volumes_Å3": {"La": 18.8, "S": 26.4, "F": 12.2}}, "structure": {"origin_choice": 2, "cell": {"a": 4.054, "c": 6.972}, "sites": [["La", "2c", 0.25, 0.25, 0.2299], ["S", "2c", 0.25, 0.25, 0.6517], ["F", "2a", 0.75, 0.25, 0]], "relaxed_in": "r²SCAN", "starting_structure": "a measured one from the Crystallography Open Database"}, "ground_state": {"method": "r²SCAN", "program": "our DFT code", "energy_above_hull_meV_per_atom": 0, "magnetic_order": "none"}, "notes_on_the_results": {"notes": ["The remaining notes are on the crystal's structure and ground state.", "Learned potentials relaxed some other structures of this formula and put them higher, and DFT didn't calculate them, so one may still be lower."]}, "run_times": {"this_property": ["Our DFT code, r²SCAN single point with Bader charges (6 atoms, 384 k-points): 4 s on 4 vCPUs (AMD EPYC)."]}}